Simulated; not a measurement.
{"step": "MoOCl4* + Zn* → MoOCl3* + ZnCl*", "face": "Mo(110)", "about": "Part of a network of reactions for the thermal atomic layer deposition of Mo on itself. The slab was cut from the crystal at rev-vdW-DF2's lattice (a = 3.149 Å), and is 6.7 Å thick, with its lowest 50% of atoms held. In rev-vdW-DF2's tests of this slab with Cl, CO and an adatom, a finer k-mesh than the energies' moved an energy of adsorption by up to 0.03 eV (1.5%), a wider cell (where the site was the same) by 0.02 eV (0.8%), and more held layers by 0.02 eV (0.9%), where the percentages are of those energies' mean size. ", "method": "Plane-wave PAW DFT in our DFT code. rev-vdW-DF2 made the structures and vibrations, from starts that learned potentials proposed, and r²SCAN+rVV10, optB88-vdW and RPBE are single points on those structures. optB88-vdW is close kin to rev-vdW-DF2, so their agreement shows little, and RPBE has no dispersion, so it binds large fragments too weakly. A star marks what is adsorbed. Each fragment is alone in its cell on a clean face, where a film that grows is crowded and rough. Energies are electronic, with no zero-point energy unless they say so. The slab is Mo64, with its lowest 32 atoms held, in a cell of 1.12 nm² by 25 Å, with a dipole correction. Its k-mesh is 2×2 shifted for structures and 3×3 for energies, which are extrapolated from a Gaussian smearing of 0.2 eV. Each energy had a search for lower electronic states. rev-vdW-DF2's also tested for a magnet, and the other methods have spin only where it found one. Wavenumbers are with the slab held still, so by the reduced mass the stretch of a bond to one of its atoms is too low, by up to about half where that atom is much the lighter. Reactants and products are each at their lowest found, and apart, from runs that aren't among those timed here. For a metal complex that any cycle doses, a whole silane, H2, O2, O3 and N2O, that is only among the forms in which it lands from the gas. Atoms count as bonded within 1.22 times the sum of their covalent radii plus 0.1 Å, and hollows of different stacking aren't told apart.", "search": "The learned potential PET-MAD began 36 scans and 80 guesses with the bonds half made, and refined the lowest. Another learned potential climbed from 32 copies of the lowest tops. DFT tried 1 of the lowest paths, and a lower one may exist. Moves between sites and conformers are taken to be faster than the step. One calculator jumped between all these structures, which is the likely cause of any warning on its trajectory's energy.", "known_errors": ["Against 15 barriers of small molecules on Ru, Rh, Ir and NiAl, derived from measurements (three are those of functionals that match molecular beams, one of them RPBE), the mean absolute error was 0.41 eV (46% of the mean size) in rev-vdW-DF2, 0.50 (55%) in r²SCAN+rVV10, 0.35 (39%) in optB88-vdW and 0.16 (18%) in RPBE. On average rev-vdW-DF2 put the 7 from the gas 0.56 eV (77%) too low, the 5 splittings on the surface 0.29 eV (31%) too low and the 3 recombinations 0.28 eV (22%) too high. In rev-vdW-DF2, 29 differences between them of over 0.2 eV (0.87 on average) were 58% off, and 86% had the right sign. So rev-vdW-DF2 missed our pass mark (0.2 eV and 25%, with differences under 50% off and 85% right in sign). RPBE met it. Trends between faces are barely tested. No measured case had a halogen, a precursor or a large ligand, or was on Mo or a silicide.", "In all 26 whole reactions that were checked against tabulated enthalpies (of metal halides, carbonyls and RuO₄), all four methods put the way from the gaseous precursor to the film too far uphill, by a mean 1.6 to 1.9 eV a molecule (47% to 57% of the mean size). Their spread doesn't show this error, and how it's shared among the steps is unknown.", "A random 162 steps were searched again on PET-MAD alone, about three times as hard and from another seed. In rev-vdW-DF2 its top was over 0.1 eV lower (about 14% of a typical barrier) in 24, and that much higher in 11. Only 10 of the lower ones were converged saddles that lead to the products, and those were at most 0.5 eV lower.", "As a test of the program alone, VASP made r²SCAN+rVV10 single points on the same structures for 1099 steps of smaller fragments without spin. Its barriers differed from our DFT code's by a mean 0.004 eV (0.6% of their mean size), and by at most 0.03."], "outcome": "On the lowest proposed path DFT couldn't converge this step's saddle, so the barrier is only an estimate, which may be too high or too low. The top is no stationary point: DFT relaxed it with its reacting coordinates held where PET-MAD's path was highest, and with springs on any other bond within the adsorbate that was about to part. Its distances from the slab were held too, as a first relaxation slid away from that point or was otherwise unsound. ", "reaction_energy_eV": {"rev-vdW-DF2": -0.42, "r²SCAN+rVV10": -0.46, "optB88-vdW": -0.47, "RPBE": -0.37, "range": "0.10 eV, 23% of their mean size (0.05 eV without RPBE)", "signs": "agree"}, "in_rev-vdW-DF2": {"apart": {"MoOCl4*": "Mo to 4 Mo; Cl to 3 Mo (×2); Cl to 2 Mo; O to 3 Mo", "Zn*": "Zn to 4 Mo", "MoOCl3*": "Mo to 4 Mo; Cl to 3 Mo; Cl to 2 Mo (×2); O to 3 Mo", "ZnCl*": "Zn to 3 Mo; Cl to 1 Mo"}, "at_the_top": {"bonds_to_the_slab_Å": {"Mo1–Mo(s)": [2.53, 2.56, 2.86, 2.95], "Cl2–Mo(s)": [2.54, 2.69], "Cl3–Mo(s)": [2.58, 2.64], "Cl4–Mo(s)": [2.53, 2.56], "O6–Mo(s)": [2.09, 2.1, 2.1], "Zn7–Mo(s)": [2.69, 2.72, 2.82]}, "own_bonds_Å": {"Mo1–Cl2": 2.6, "Mo1–Cl3": 2.54, "Mo1–Cl4": 2.61, "Mo1–O6": 2.17, "Cl5–Zn7": 2.22}, "bader_charge_e": -2.32, "bader_charges_e": {"Mo1": 0.81, "Cl2": -0.6, "Cl3": -0.57, "Cl4": -0.57, "Cl5": -0.58, "O6": -1.09, "Zn7": 0.29}, "work_function_eV": {"clean": 4.84, "with_it": 5.09}, "d_band_centre_of_the_bonded_atoms_when_clean_eV": -0.21, "largest_move_of_a_slab_atom_Å": 0.15, "wavenumbers_cm-1": "39i 58 63 69 78 86 108 115 138 140 148 175 193 204 217 239 246 313 385 410 463"}}, "run_times": ["a search for a fragment's poses with the learned potential PET-MAD (70 atoms): 375 s on 16 vCPUs (AMD EPYC).", "a search for a step's saddles with the learned potential PET-MAD (71 atoms): 809 s on 16 vCPUs (AMD EPYC).", "rev-vdW-DF2 search for a saddle and its ends in our DFT code, with the learned potential PET-MAD choosing the steps (71 atoms): 4,449 s on 16 vCPUs (Intel Xeon).", "rev-vdW-DF2 relaxation of a slab in our DFT code (64 atoms): 29 s on 16 vCPUs (AMD EPYC).", "rev-vdW-DF2 single point on a slab in our DFT code, with a search for lower electronic states, 3 runs (64 to 71 atoms): 20 to 634 s each on 16 vCPUs (AMD EPYC, Intel Xeon).", "r²SCAN+rVV10 single point on a slab in our DFT code, with a search for lower electronic states, 2 runs (64 to 71 atoms): 166 to 314 s each on 16 vCPUs (AMD EPYC, Intel Xeon).", "optB88-vdW single point on a slab in our DFT code, with a search for lower electronic states, 2 runs (64 to 71 atoms): 41 to 42 s each on 16 vCPUs (AMD EPYC).", "RPBE single point on a slab in our DFT code, with a search for lower electronic states, 2 runs (64 to 71 atoms): 45 to 49 s each on 16 vCPUs (AMD EPYC).", "searches for saddles and their ends with a learned potential, and not DFT (71 atoms): 29 s on one shared H100.", "rev-vdW-DF2 relaxation of a held top in our DFT code, with the learned potential PET-MAD choosing the steps (71 atoms): 75 s on 16 vCPUs (AMD EPYC).", "rev-vdW-DF2 force constants of an adsorbate by finite differences in our DFT code, 2 runs (71 atoms): 498 to 1,114 s each on 16 vCPUs (Intel Xeon)."]}